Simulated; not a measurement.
{"formula": "CsGeBr3", "space_group": "R3m", "property": "relaxed structure and ground state", "method": {"name": "r²SCAN+D3", "program": "dft", "in_general": "The crystal is relaxed with density functional theory in a plane-wave PAW code, using r²SCAN+D3, with spin. That is r²SCAN, a meta-GGA functional, with the D3(BJ) correction for dispersion forces. DFT starts from a learned potential's guess (PET-MAD or PET-OMat) where that lies near the starting structure, and from the starting structure too where the guess goes far. A few collinear magnetic orders are tried wherever a moment survives, and the relaxation keeps the starting symmetry unless such an order lowers it. All this is at 0 K, for perfectly ordered crystals, without zero-point energy, spin–orbit coupling or a Hubbard U. D3 adds an attraction between pairs of atoms, whose strength goes by their elements and their numbers of neighbours. It is used with Becke–Johnson damping and without its three-body term. D4 has one, but its pair terms differ too, since they depend on charges and have other fitted numbers. In the binding between layers, chains or molecules, that difference outweighed the triples in about half of 38 crystals that we compared. For some elements the pairs' strength can change abruptly with the number of neighbours, which put steps of up to 75 meV per atom in the energies of their measured crystals as we scaled the cells. Such steps turned up with Cr, Mn, Fe, Co, Ni, Ge, Mo, Tc, Ru, Pd, In, Sn, W, Re, Tl and Pb, though seldom with some of them."}, "notes": ["The dispersion term of r²SCAN+D3 can change abruptly with an atom's number of neighbours. As we scaled measured crystals' cells, this put steps of up to 5 meV per atom in the energies of some with Ge. We didn't check this crystal or its elements' references for such a step. One could make its cell and energy wrong."], "values": {"volume_Å3_per_atom": 35.35, "density_g_per_cm3": 4.18, "formation_energy_eV_per_atom": -1.242, "band_gap_eV": 1.32, "least_direct_gap_eV": 1.32, "magnetic_order": "none"}, "structure": {"cell": {"a": 7.857, "c": 9.918}, "sites": [["Cs", "3a", 0, 0, 0], ["Ge", "3a", 0, 0, 0.4764], ["Br", "9b", 0.16, 0.84, 0.3437]], "relaxed_in": "r²SCAN+D3", "starting_structure": "a calculated one from the Materials Project", "before_relaxation": {"space_group": "R3m", "cell": {"a": 7.939, "c": 10.005}, "sites": [["Cs", "3a", 0, 0, 0], ["Ge", "3a", 0, 0, 0.4758], ["Br", "9b", 0.1589, 0.8411, 0.3452]]}}, "notes_on_the_results": {"notes": ["Relaxed CsGeBr₃: space group R3m, 5 atoms in the primitive cell, 35.35 Å³ per atom, 4.18 g/cm³", "Neighbours: Cs has 12 Br (6 at 3.93, 3 at 3.98 and 3 at 4.04 Å) [CsBr₁₂ cuboctahedron]. Ge has 6 Br (3 at 2.54 and 3 at 3.09 Å) [GeBr₃ trigonal pyramid]. Br has 2 Ge at 2.54 and 3.09 Å (171° apart) and 4 Cs (2 at 3.93, 1 at 3.98 and 1 at 4.04 Å).", "Formation energy: −1.242 eV per atom, from bcc Cs (space group Im-3m), Ge (space group Fd-3m) and solid Br₂ (space group Cmce).", "Magnetism: no moments survive from a start with parallel spins.", "Band gap (r²SCAN+D3): 1.32 eV, direct, at the zone-boundary point k = (0, 0, 1.5). Here k is in the reciprocal axes of the conventional cell."]}, "run_times": {"this_calculation": ["r²SCAN+D3 single point (5 atoms, 54 k-points, spin-polarised): 7 s on 4 vCPUs (AMD EPYC).", "r²SCAN+D3 relaxation, 2 runs (5 atoms): 7 s (54 k-points, 6 steps) and 23 s (256 k-points, 7 steps) on 4 vCPUs (AMD EPYC).", "r²SCAN+D3 single point with band energies, 2 runs (5 atoms, 54 k-points): 6 s (bands at 17 k-points) and 9 s (bands at 69 k-points) on 4 vCPUs (AMD EPYC).", "s-dftd3, D3 dispersion energies at several volumes (5 atoms): 1 s on 4 vCPUs (AMD EPYC).", "Together these used 3.5 vCPU-minutes."]}}